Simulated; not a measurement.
{"formula": "C30H28S2", "space_group": "P-1", "property": "electric field gradients and quadrupole couplings", "method": {"name": "r²SCAN+rVV10", "program": "dft", "known_error": "In our tests on 74 crystals, 83 quadrupole couplings of various elements lay typically 10% from the measured ones, and within 25% four times in five, though small ones can be far off."}, "notes": ["The gradients are for atoms at rest. Vzz is the tensor's principal value of largest size. A coupling is the size of eQVzz/h, for the isotope's tabulated quadrupole moment Q (Stone, IAEA, INDC(NDS)-0833, 2021). A site's number counts its element's sites in the structure's order.", "Our tests had no ²H. Where water or a CH₃, NH₃ or NH₄ group turns, a measured coupling is an average, and can be far smaller.", "The remaining notes are on the crystal's structure and ground state.", "In a crystal of molecules, the gap in r²SCAN+rVV10 was typically 35 to 45% narrower than by G₀W₀ in our tests."], "caution": "Some of these results are doubtful; see the notes after them.", "structure": {"cell": {"a": 5.959, "b": 8.033, "c": 12.714, "alpha": 87.51, "beta": 77.7, "gamma": 74.62}, "sites": [["C", "2i", 0.0405, 0.275, 0.2799], ["C", "2i", 0.0625, 0.803, 0.7871], ["C", "2i", 0.0621, 0.0411, 0.1614], ["C", "2i", 0.0852, 0.5682, 0.6648], ["C", "2i", 0.1923, 0.4329, 0.6172], ["C", "2i", 0.2732, 0.1927, 0.2911], ["C", "2i", 0.292, 0.9558, 0.1742], ["C", "2i", 0.3082, 0.271, 0.5701], ["C", "2i", 0.3118, 0.2613, 0.8943], ["C", "2i", 0.3332, 0.6442, 0.2033], ["C", "2i", 0.3523, 0.7576, 0.016], ["C", "2i", 0.3946, 0.0362, 0.2396], ["C", "2i", 0.402, 0.9646, 0.5111], ["C", "2i", 0.4169, 0.7768, 0.1245], ["C", "2i", 0.4538, 0.7916, 0.478], ["H", "2i", 0.0243, 0.0158, 0.8888], ["H", "2i", 0.1408, 0.6648, 0.2161], ["H", "2i", 0.1655, 0.7601, 0.0242], ["H", "2i", 0.2412, 0.7408, 0.7978], ["H", "2i", 0.2309, 0.3904, 0.93], ["H", "2i", 0.2465, 0.1691, 0.9502], ["H", "2i", 0.2498, 0.2593, 0.8196], ["H", "2i", 0.3285, 0.7135, 0.4883], ["H", "2i", 0.3562, 0.2521, 0.3418], ["H", "2i", 0.3793, 0.6531, 0.2812], ["H", "2i", 0.3924, 0.8586, 0.9606], ["H", "2i", 0.4173, 0.513, 0.1715], ["H", "2i", 0.4582, 0.6338, 0.979], ["H", "2i", 0.4274, 0.0237, 0.7481], ["S", "2i", 0.1494, 0.1142, 0.5736]], "relaxed_in": "r²SCAN+rVV10", "starting_structure": "a measured one from the Crystallography Open Database"}, "values": {"sites": {"C1": {"Vzz_1e21_V_per_m2": -1.94, "asymmetry": 0.9}, "C2": {"Vzz_1e21_V_per_m2": 2.81, "asymmetry": 0.23}, "C3": {"Vzz_1e21_V_per_m2": 2.72, "asymmetry": 0.11}, "C4": {"Vzz_1e21_V_per_m2": -2.34, "asymmetry": 0.35}, "C5": {"Vzz_1e21_V_per_m2": -1.74, "asymmetry": 0.27}, "C6": {"Vzz_1e21_V_per_m2": 2.93, "asymmetry": 0.21}, "C7": {"Vzz_1e21_V_per_m2": 3.14, "asymmetry": 0.19}, "C8": {"Vzz_1e21_V_per_m2": 1.56, "asymmetry": 0.99}, "C9": {"Vzz_1e21_V_per_m2": 0.52, "asymmetry": 0.31}, "C10": {"Vzz_1e21_V_per_m2": 0.73, "asymmetry": 0.19}, "C11": {"Vzz_1e21_V_per_m2": 0.56, "asymmetry": 0.06}, "C12": {"Vzz_1e21_V_per_m2": 2.82, "asymmetry": 0.07}, "C13": {"Vzz_1e21_V_per_m2": -1.79, "asymmetry": 0.28}, "C14": {"Vzz_1e21_V_per_m2": 0.39, "asymmetry": 0.37}, "C15": {"Vzz_1e21_V_per_m2": 1.71, "asymmetry": 0.51}, "H1": {"Vzz_1e21_V_per_m2": 2.91, "asymmetry": 0.07, "isotope": "2H", "quadrupole_coupling_size_MHz": 0.201, "highest_NQR_line_MHz": 0.154}, "H2": {"Vzz_1e21_V_per_m2": 2.81, "asymmetry": 0.02, "isotope": "2H", "quadrupole_coupling_size_MHz": 0.194, "highest_NQR_line_MHz": 0.147}, "H3": {"Vzz_1e21_V_per_m2": 2.82, "asymmetry": 0.02, "isotope": "2H", "quadrupole_coupling_size_MHz": 0.195, "highest_NQR_line_MHz": 0.147}, "H4": {"Vzz_1e21_V_per_m2": 2.88, "asymmetry": 0.06, "isotope": "2H", "quadrupole_coupling_size_MHz": 0.199, "highest_NQR_line_MHz": 0.152}, "H5": {"Vzz_1e21_V_per_m2": 2.78, "asymmetry": 0.03, "isotope": "2H", "quadrupole_coupling_size_MHz": 0.192, "highest_NQR_line_MHz": 0.146}, "H6": {"Vzz_1e21_V_per_m2": 2.78, "asymmetry": 0.03, "isotope": "2H", "quadrupole_coupling_size_MHz": 0.192, "highest_NQR_line_MHz": 0.146}, "H7": {"Vzz_1e21_V_per_m2": 2.8, "asymmetry": 0.03, "isotope": "2H", "quadrupole_coupling_size_MHz": 0.194, "highest_NQR_line_MHz": 0.147}, "H8": {"Vzz_1e21_V_per_m2": 2.9, "asymmetry": 0.07, "isotope": "2H", "quadrupole_coupling_size_MHz": 0.2, "highest_NQR_line_MHz": 0.154}, "H9": {"Vzz_1e21_V_per_m2": 2.85, "asymmetry": 0.06, "isotope": "2H", "quadrupole_coupling_size_MHz": 0.197, "highest_NQR_line_MHz": 0.15}, "H10": {"Vzz_1e21_V_per_m2": 2.79, "asymmetry": 0.03, "isotope": "2H", "quadrupole_coupling_size_MHz": 0.193, "highest_NQR_line_MHz": 0.146}, "H11": {"Vzz_1e21_V_per_m2": 2.78, "asymmetry": 0.03, "isotope": "2H", "quadrupole_coupling_size_MHz": 0.192, "highest_NQR_line_MHz": 0.145}, "H12": {"Vzz_1e21_V_per_m2": 2.81, "asymmetry": 0.03, "isotope": "2H", "quadrupole_coupling_size_MHz": 0.194, "highest_NQR_line_MHz": 0.147}, "H13": {"Vzz_1e21_V_per_m2": 2.83, "asymmetry": 0.03, "isotope": "2H", "quadrupole_coupling_size_MHz": 0.196, "highest_NQR_line_MHz": 0.148}, "H14": {"Vzz_1e21_V_per_m2": 2.87, "asymmetry": 0.07, "isotope": "2H", "quadrupole_coupling_size_MHz": 0.198, "highest_NQR_line_MHz": 0.152}, "S": {"Vzz_1e21_V_per_m2": 18.1, "asymmetry": 0.82, "Vzz_axis": "at 46° to its shortest bond (to C)", "isotope": "33S", "quadrupole_coupling_size_MHz": 30.3, "highest_NQR_line_MHz": 16.8}}}, "ground_state": {"method": "r²SCAN+rVV10", "program": "dft", "energy_above_hull_meV_per_atom": 182, "magnetic_order": "none"}, "notes_on_the_results": {"notes": ["By Löwdin's projections, S's p orbital along the axis of Vzz holds 0.94 electrons, and the two across it 1.51 each on average. These counts move charge from anions to cations, so they compare only between sites with like neighbours, and to about 0.03 electron. In our tests such counts followed large changes of a gradient, but not always those of about 10%.", "Where the asymmetry is near 1, Vzz's sign and axis say little."]}, "run_times": {"this_property": ["r²SCAN+rVV10 single point with electric field gradients (60 atoms, 80 k-points): 15 s on 16 vCPUs (AMD EPYC).", "r²SCAN+rVV10 single point (60 atoms, 80 k-points): 51 s on 16 vCPUs (Intel Xeon).", "Together these used 18 vCPU-minutes."]}}